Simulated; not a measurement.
{"material": "PdGa₅ on AlN(10-10)", "family": "contacts to nitride semiconductors", "design": {"semiconductor": "AlN", "face": "(10-10)", "contact": "PdGa5"}, "name": "PdGa₅ on AlN(10-10)", "semiconductor": "AlN", "semiconductor_face": "(10-10)", "contact": "PdGa5", "contact_structure": "relaxed from COD 1522867", "contact_space_group": "I4/mcm", "spin": "none, so any magnetic order is left out", "terminating_element": null, "segregated_element": null, "method": "Periodic cells of alternating semiconductor and contact, each with two interfaces and its own orientation of the contact, which takes the strain. The learned potential PET-MAD chose each cell's endings and arrangement. Our DFT code then relaxed all but the semiconductor's middle in r²SCAN (PAW, 480 eV). A barrier joins r²SCAN's Fermi level to the bulk's HSE06 band edges through the electrostatic potential in that middle, with spin–orbit coupling in the valence edge. It and the interface energy are means of the cell's two interfaces. The interface energy is against the bulk semiconductor and the strained contact, whose strain energy is the learned potential's, at the chemical potentials given, which are in the middle of any range that is left free, and against the pure element for any added atoms. That with no reservoir has each cell at the potentials that favour it least, of those that the two crystals allow. A relaxation has settled once its forces are under 0.12 eV/Å and the next step promises under 0.03 eV, or once they are under 0.35 eV/Å and two steps have gained under 0.03 eV.", "check_against_measurements": {"summary": "This method failed its comparison with measurements on such contacts. Against published electron barriers of 13 contacts on GaN and AlN, it was 1.16 eV off (root mean square), though studies of n-type and p-type layers differ by more than that among themselves. Within one study, the difference between two contacts was 1.00 eV off, which is worse than the 0.42 eV of predicting none. AlGaN₂, BN, most compounds and interface energies are unchecked. That comparison came before the search was made to favour stoichiometric faces, and a rerun of most of its cases was still worse than predicting none. The calculated gaps of GaN and AlN are 3.15 and 5.61 eV, against a measured 3.43 (Liu et al., MRS Proceedings) and 6.02 (Physical Review B 82, 075208, 2010). So these values are this method's, and aren't known to be a real contact's.", "properties": {}}, "notes": ["with one cell, the barrier is that of the arrangement found, and another search could give a different one", "every interface is clean and at 0 K; the search lets the outer 3 to 4 Å of each crystal mix, which for a reactive metal can take up most or all of the contact, as that may be only 11 Å thick", "the search is short and can miss the lowest arrangement, and the barriers have no image lowering or band bending", "the k-mesh is shifted to leave out the zone's centre, so states at a band's very edge aren't sampled; a negative barrier means that the Fermi level lies in the band, and its size is rough", "VASP supplied the band edges' small steps from the k-mesh to the true extrema, and the spin–orbit shift", "in choosing the cells, any more or less N than a stoichiometric face has was priced at whichever end of the semiconductor's range of chemical potentials favours it least"], "electron_barrier_eV": 2.81, "hole_barrier_eV": 2.8, "hse06_band_gap_eV": 5.61, "interface_energy_J_per_m2": 1.46, "interface_energy_with_no_reservoir_J_per_m2": 1.84, "values_are": "means over the cells", "cells_without_a_result": 0, "barrier_standard_error_eV": 0.27, "barrier_standard_error_is": "from the 0.27 eV by which such a contact's cells usually scatter", "chemical_potentials_against_the_elements_eV": {"Al": -1.63, "N": -1.63, "Pd": -0.66, "Ga": -0.13}, "cells": [{"contact_face": "(100)", "contact_strains_percent": [0.4, -3.5], "area_angstrom2": 61.8, "formula": "Al72Ga43N72Pd13", "electron_barrier_eV": 2.81, "hole_barrier_eV": 2.8, "interface_energy_J_per_m2": 1.46, "rough_electron_barriers_at_the_semiconductors_upper_and_lower_faces_from_the_field_in_its_middle_eV": [2.72, 2.89], "k_mesh": [4, 4, 1], "largest_force_eV_per_angstrom": 0.107, "relaxation_settled": true, "thickest_mixed_layer_angstrom": 0.0, "contact_atoms": 56, "contact_atoms_over_3.6_angstrom_from_the_semiconductors": 39, "structure_from_the_learned_potential": {"lattice_angstrom": [[6.212, 0.0, 0.0], [0.0, 9.947, 0.0], [-1.456, 2.476, 39.97]], "species": ["Ga", "Pd", "Pd", "Ga", "Ga", "Ga", "Ga", "Ga", "Pd", "Pd", "Ga", "Ga", "Pd", "Pd", "Ga", "Ga", "Ga", "Ga", "Al", "Al", "Al", "N", "N", "Al", "N", "N", "N", "N", "Al", "Al", "N", "Al", "N", "Al", "Al", "Al", "N", "N", "Al", "N", "N", "Al", "N", "N", "N", "N", "Al", "Al", "Al", "Al", "Al", "N", "Al", "N", "Al", "N", "Al", "N", "Al", "N", "Al", "N", "Al", "N", "Al", "N", "Al", "N", "Al", "N", "Al", "N", "Al", "N", "Al", "N", "Al", "N", "Al", "N", "Al", "N", "Al", "N", "Al", "N", "Al", "N", "Al", "N", "Al", "N", "Al", "N", "Al", "N", "Al", "N", "Al", "N", "Al", "N", "Al", "N", "Al", "N", "Al", "N", "Al", "N", "Al", "N", "Al", "N", "Al", "N", "Al", "N", "Al", "N", "Al", "N", "Al", "N", "Al", "N", "Al", "N", "Al", "N", "Al", "Al", "Al", "Al", "N", "N", "N", "N", "Al", "N", "N", "Al", "N", "Al", "N", "Al", "N", "Al", "Al", "Al", "N", "Al", "N", "N", "Al", "N", "N", "N", "Al", "N", "Al", "Al", "Ga", "Ga", "Ga", "Ga", "Pd", "Pd", "Ga", "Ga", "Ga", "Pd", "Ga", "Ga", "Ga", "Ga", "Ga", "Ga", "Pd", "Pd", "Ga", "Ga", "Ga", "Ga", "Ga", "Ga", "Ga", "Ga", "Ga", "Ga", "Pd", "Pd", "Ga", "Ga", "Ga", "Ga", "Ga", "Ga", "Ga", "Ga"], "cartesian_positions_angstrom": [[4.12, 7.792, -16.998], [4.071, 0.348, -16.874], [4.315, 5.259, -16.808], [4.286, 2.802, -16.479], [0.476, 6.231, -15.926], [1.857, 1.63, -15.843], [0.045, 9.372, -15.451], [2.175, 4.246, -15.516], [4.84, 7.22, -14.659], [5.084, 1.531, -14.419], [3.53, 9.437, -14.427], [4.736, 4.639, -14.191], [1.421, 0.486, -13.485], [1.038, 5.424, -13.492], [3.117, 2.509, -13.113], [0.387, 2.886, -13.053], [2.944, 7.184, -13.047], [0.38, 7.879, -13.047], [3.025, 9.906, -11.259], [3.041, 4.957, -11.2], [0.039, 9.983, -11.203], [3.108, 3.094, -11.201], [3.089, 8.029, -11.208], [0.037, 4.976, -11.162], [0.01, 8.112, -11.137], [0.028, 3.105, -11.121], [4.627, 0.594, -10.428], [4.644, 5.576, -10.393], [4.661, 2.49, -10.338], [4.653, 7.473, -10.342], [1.56, 0.61, -10.277], [1.575, 2.492, -10.269], [1.554, 5.587, -10.254], [1.554, 7.473, -10.264], [4.649, 9.952, -8.546], [4.652, 4.979, -8.527], [4.656, 3.078, -8.546], [4.654, 8.055, -8.549], [1.553, 9.95, -8.476], [1.564, 3.085, -8.499], [1.555, 8.061, -8.497], [1.555, 4.975, -8.463], [6.194, 0.599, -7.641], [6.196, 5.572, -7.631], [3.116, 0.597, -7.63], [3.117, 5.573, -7.622], [6.207, 2.497, -7.62], [6.202, 7.473, -7.617], [3.113, 7.471, -7.612], [3.116, 2.494, -7.609], [3.11, 0.012, -5.819], [3.108, 8.062, -5.832], [3.11, 4.986, -5.816], [3.109, 3.088, -5.83], [6.207, 0.014, -5.824], [6.209, 8.062, -5.835], [6.207, 4.986, -5.819], [6.21, 3.087, -5.836], [1.553, 7.475, -4.931], [1.553, 5.576, -4.931], [1.553, 2.501, -4.931], [1.553, 0.602, -4.931], [4.659, 7.475, -4.931], [4.659, 5.576, -4.931], [4.659, 2.501, -4.931], [4.659, 0.602, -4.931], [4.659, 0.014, -3.138], [4.659, 8.062, -3.138], [4.659, 4.988, -3.138], [4.659, 3.089, -3.138], [1.553, 0.014, -3.138], [1.553, 8.062, -3.138], [1.553, 4.988, -3.138], [1.553, 3.089, -3.138], [3.106, 7.475, -2.242], [3.106, 5.576, -2.242], [3.106, 2.501, -2.242], [3.106, 0.602, -2.242], [6.212, 7.475, -2.242], [6.212, 5.576, -2.242], [6.212, 2.501, -2.242], [6.212, 0.602, -2.242], [6.212, 0.014, -0.448], [6.212, 8.062, -0.448], [6.212, 4.988, -0.448], [6.212, 3.089, -0.448], [3.106, 0.014, -0.448], [3.106, 8.062, -0.448], [3.106, 4.988, -0.448], [3.106, 3.089, -0.448], [4.659, 7.475, 0.448], [4.659, 5.576, 0.448], [4.659, 2.501, 0.448], [4.659, 0.602, 0.448], [1.553, 7.475, 0.448], [1.553, 5.576, 0.448], [1.553, 2.501, 0.448], [1.553, 0.602, 0.448], [1.553, 0.014, 2.242], [1.553, 8.062, 2.242], [1.553, 4.988, 2.242], [1.553, 3.089, 2.242], [4.659, 0.014, 2.242], [4.659, 8.062, 2.242], [4.659, 4.988, 2.242], [4.659, 3.089, 2.242], [6.212, 7.475, 3.138], [6.212, 5.576, 3.138], [6.212, 2.501, 3.138], [6.212, 0.602, 3.138], [3.106, 7.475, 3.138], [3.106, 5.576, 3.138], [3.106, 2.501, 3.138], [3.106, 0.602, 3.138], [3.106, 0.014, 4.931], [3.106, 8.062, 4.931], [3.106, 4.988, 4.931], [3.106, 3.089, 4.931], [6.212, 0.014, 4.931], [6.212, 8.062, 4.931], [6.212, 4.988, 4.931], [6.212, 3.089, 4.931], [1.556, 7.475, 5.823], [1.556, 5.578, 5.831], [1.558, 2.498, 5.813], [1.553, 0.6, 5.835], [4.655, 7.475, 5.823], [4.658, 5.577, 5.835], [4.655, 2.5, 5.816], [4.656, 0.602, 5.836], [1.568, 4.988, 7.606], [4.662, 4.988, 7.614], [4.645, 9.958, 7.618], [1.553, 9.955, 7.617], [1.571, 3.088, 7.616], [4.651, 3.088, 7.626], [1.561, 8.06, 7.641], [4.645, 8.061, 7.642], [0.01, 2.484, 8.453], [0.014, 5.582, 8.5], [6.205, 0.591, 8.51], [6.209, 7.47, 8.492], [3.112, 5.576, 8.541], [3.106, 2.489, 8.517], [3.095, 0.589, 8.548], [3.104, 7.472, 8.542], [0.034, 3.11, 10.23], [0.041, 4.99, 10.263], [6.181, 9.949, 10.291], [3.123, 4.992, 10.32], [6.198, 8.057, 10.314], [3.086, 9.953, 10.345], [3.105, 3.098, 10.373], [3.095, 8.049, 10.43], [4.728, 2.512, 11.122], [4.637, 0.662, 11.138], [4.707, 5.567, 11.165], [1.515, 0.597, 11.179], [1.513, 2.469, 11.189], [1.57, 5.572, 11.212], [1.496, 7.439, 11.225], [4.685, 7.46, 11.283], [4.923, 4.842, 12.966], [1.685, 4.798, 13.074], [1.23, 0.147, 13.101], [4.773, 0.69, 13.136], [0.117, 2.792, 13.438], [5.54, 8.249, 13.601], [2.781, 2.364, 14.115], [3.215, 8.831, 14.241], [1.249, 7.02, 14.384], [3.489, 6.067, 14.487], [4.877, 3.818, 15.524], [0.578, 1.816, 15.734], [0.42, 9.195, 15.928], [5.212, 6.93, 15.955], [2.778, 5.257, 16.787], [2.799, 0.334, 16.66], [2.797, 2.776, 16.746], [2.698, 7.806, 16.677], [0.638, 6.592, 17.813], [0.49, 3.894, 17.568], [4.991, 1.645, 17.682], [4.892, 8.896, 17.848], [3.677, 3.889, 18.984], [1.901, 8.901, 18.965], [1.858, 1.707, 18.97], [3.673, 6.634, 19.004], [5.987, 0.303, 20.123], [5.899, 5.25, 20.051], [5.905, 7.746, 19.972], [5.858, 2.763, 19.942], [3.626, 1.664, 20.866], [3.694, 8.83, 20.878], [1.951, 6.598, 20.977], [1.878, 3.914, 20.902], [0.654, 8.754, 22.19], [4.853, 3.836, 22.193], [5.049, 6.556, 22.327], [0.331, 1.699, 22.5]]}, "structure_relaxed_in_r2scan": {"lattice_angstrom": [[6.212, 0.0, 0.0], [0.0, 9.947, 0.0], [-1.511, 2.494, 40.092]], "species": ["Ga", "Pd", "Pd", "Ga", "Ga", "Ga", "Ga", "Ga", "Pd", "Pd", "Ga", "Ga", "Pd", "Pd", "Ga", "Ga", "Ga", "Ga", "Al", "Al", "Al", "N", "N", "Al", "N", "N", "N", "N", "Al", "Al", "N", "Al", "N", "Al", "Al", "Al", "N", "N", "Al", "N", "N", "Al", "N", "N", "N", "N", "Al", "Al", "Al", "Al", "Al", "N", "Al", "N", "Al", "N", "Al", "N", "Al", "N", "Al", "N", "Al", "N", "Al", "N", "Al", "N", "Al", "N", "Al", "N", "Al", "N", "Al", "N", "Al", "N", "Al", "N", "Al", "N", "Al", "N", "Al", "N", "Al", "N", "Al", "N", "Al", "N", "Al", "N", "Al", "N", "Al", "N", "Al", "N", "Al", "N", "Al", "N", "Al", "N", "Al", "N", "Al", "N", "Al", "N", "Al", "N", "Al", "N", "Al", "N", "Al", "N", "Al", "N", "Al", "N", "Al", "N", "Al", "N", "Al", "N", "Al", "Al", "Al", "Al", "N", "N", "N", "N", "Al", "N", "N", "Al", "N", "Al", "N", "Al", "N", "Al", "Al", "Al", "N", "Al", "N", "N", "Al", "N", "N", "N", "Al", "N", "Al", "Al", "Ga", "Ga", "Ga", "Ga", "Pd", "Pd", "Ga", "Ga", "Ga", "Pd", "Ga", "Ga", "Ga", "Ga", "Ga", "Ga", "Pd", "Pd", "Ga", "Ga", "Ga", "Ga", "Ga", "Ga", "Ga", "Ga", "Ga", "Ga", "Pd", "Pd", "Ga", "Ga", "Ga", "Ga", "Ga", "Ga", "Ga", "Ga"], "cartesian_positions_angstrom": [[4.391, 7.772, -16.935], [4.264, 0.315, -17.019], [4.432, 5.251, -16.953], [4.264, 2.781, -16.731], [0.559, 6.329, -15.928], [2.02, 1.557, -15.842], [0.072, 9.441, -15.444], [2.25, 4.278, -15.609], [4.822, 6.986, -14.543], [4.894, 1.702, -14.451], [3.557, 9.342, -14.595], [5.034, 4.403, -14.497], [1.458, 0.443, -13.494], [1.128, 5.363, -13.504], [2.965, 2.552, -13.074], [0.379, 2.798, -13.024], [2.887, 7.256, -13.026], [0.381, 7.904, -13.072], [3.0, 9.933, -11.274], [2.993, 4.988, -11.227], [0.071, 9.996, -11.237], [3.098, 3.126, -11.171], [3.077, 8.061, -11.182], [0.047, 4.994, -11.219], [-0.002, 8.118, -11.14], [0.012, 3.118, -11.106], [4.631, 0.606, -10.44], [4.63, 5.585, -10.418], [4.652, 2.502, -10.348], [4.646, 7.484, -10.362], [1.558, 0.628, -10.233], [1.56, 2.506, -10.262], [1.532, 5.606, -10.224], [1.537, 7.486, -10.271], [4.648, 9.961, -8.582], [4.646, 4.989, -8.569], [4.65, 3.086, -8.535], [4.649, 8.061, -8.544], [1.549, 9.959, -8.48], [1.555, 3.098, -8.478], [1.547, 8.071, -8.483], [1.544, 4.987, -8.472], [6.186, 0.604, -7.632], [6.182, 5.578, -7.624], [3.12, 0.603, -7.624], [3.116, 5.579, -7.621], [6.198, 2.504, -7.625], [6.194, 7.479, -7.625], [3.109, 7.478, -7.623], [3.112, 2.501, -7.616], [3.112, 0.013, -5.832], [3.108, 8.062, -5.825], [3.112, 4.988, -5.831], [3.108, 3.09, -5.821], [6.204, 0.015, -5.836], [6.208, 8.063, -5.826], [6.204, 4.988, -5.832], [6.209, 3.089, -5.826], [1.553, 7.475, -4.931], [1.553, 5.576, -4.931], [1.553, 2.501, -4.931], [1.553, 0.602, -4.931], [4.659, 7.475, -4.931], [4.659, 5.576, -4.931], [4.659, 2.501, -4.931], [4.659, 0.602, -4.931], [4.659, 0.014, -3.138], [4.659, 8.062, -3.138], [4.659, 4.988, -3.138], [4.659, 3.089, -3.138], [1.553, 0.014, -3.138], [1.553, 8.062, -3.138], [1.553, 4.988, -3.138], [1.553, 3.089, -3.138], [3.106, 7.475, -2.242], [3.106, 5.576, -2.242], [3.106, 2.501, -2.242], [3.106, 0.602, -2.242], [6.212, 7.475, -2.242], [6.212, 5.576, -2.242], [6.212, 2.501, -2.242], [6.212, 0.602, -2.242], [6.212, 0.014, -0.448], [6.212, 8.062, -0.448], [6.212, 4.988, -0.448], [6.212, 3.089, -0.448], [3.106, 0.014, -0.448], [3.106, 8.062, -0.448], [3.106, 4.988, -0.448], [3.106, 3.089, -0.448], [4.659, 7.475, 0.448], [4.659, 5.576, 0.448], [4.659, 2.501, 0.448], [4.659, 0.602, 0.448], [1.553, 7.475, 0.448], [1.553, 5.576, 0.448], [1.553, 2.501, 0.448], [1.553, 0.602, 0.448], [1.553, 0.014, 2.242], [1.553, 8.062, 2.242], [1.553, 4.988, 2.242], [1.553, 3.089, 2.242], [4.659, 0.014, 2.242], [4.659, 8.062, 2.242], [4.659, 4.988, 2.242], [4.659, 3.089, 2.242], [6.212, 7.475, 3.138], [6.212, 5.576, 3.138], [6.212, 2.501, 3.138], [6.212, 0.602, 3.138], [3.106, 7.475, 3.138], [3.106, 5.576, 3.138], [3.106, 2.501, 3.138], [3.106, 0.602, 3.138], [3.106, 0.014, 4.931], [3.106, 8.062, 4.931], [3.106, 4.988, 4.931], [3.106, 3.089, 4.931], [6.212, 0.014, 4.931], [6.212, 8.062, 4.931], [6.212, 4.988, 4.931], [6.212, 3.089, 4.931], [1.556, 7.474, 5.836], [1.556, 5.577, 5.825], [1.559, 2.497, 5.824], [1.554, 0.598, 5.827], [4.655, 7.474, 5.835], [4.658, 5.576, 5.827], [4.654, 2.498, 5.827], [4.656, 0.6, 5.828], [1.565, 4.988, 7.617], [4.662, 4.987, 7.622], [4.644, 9.96, 7.625], [1.552, 9.954, 7.625], [1.571, 3.088, 7.61], [4.648, 3.085, 7.618], [1.561, 8.057, 7.637], [4.645, 8.061, 7.635], [0.008, 2.484, 8.466], [0.01, 5.584, 8.491], [6.204, 0.592, 8.495], [6.205, 7.472, 8.514], [3.114, 5.577, 8.526], [3.104, 2.491, 8.542], [3.093, 0.591, 8.533], [3.107, 7.475, 8.566], [0.03, 3.116, 10.213], [0.036, 4.992, 10.276], [6.179, 9.951, 10.298], [3.123, 4.999, 10.323], [6.194, 8.057, 10.31], [3.086, 9.955, 10.355], [3.099, 3.105, 10.369], [3.1, 8.052, 10.415], [4.73, 2.524, 11.136], [4.637, 0.676, 11.113], [4.703, 5.569, 11.161], [1.514, 0.591, 11.161], [1.501, 2.468, 11.21], [1.57, 5.587, 11.181], [1.502, 7.445, 11.22], [4.685, 7.463, 11.33], [4.832, 4.768, 12.966], [1.68, 4.839, 13.063], [1.144, 0.183, 13.117], [4.778, 0.714, 13.132], [0.198, 2.831, 13.416], [5.424, 8.232, 13.637], [2.787, 2.168, 14.202], [3.144, 8.932, 14.265], [1.241, 7.128, 14.314], [3.432, 6.053, 14.486], [4.872, 3.898, 15.548], [0.509, 1.855, 15.765], [0.394, 9.199, 15.946], [5.185, 6.894, 15.975], [2.755, 5.297, 16.842], [2.678, 0.344, 16.837], [2.79, 2.805, 16.735], [2.741, 7.82, 16.661], [0.64, 6.679, 17.816], [0.448, 3.99, 17.547], [4.964, 1.615, 17.691], [4.904, 8.92, 17.888], [3.691, 3.927, 18.971], [1.892, 8.931, 19.009], [1.876, 1.731, 19.02], [3.709, 6.68, 19.025], [6.039, 0.39, 20.347], [5.919, 5.307, 20.106], [5.941, 7.819, 20.002], [5.872, 2.824, 19.837], [3.67, 1.678, 20.878], [3.732, 8.908, 20.882], [1.972, 6.633, 20.966], [1.901, 3.892, 20.894], [0.702, 8.804, 22.306], [4.993, 3.856, 22.228], [5.107, 6.561, 22.356], [0.387, 1.632, 22.713]]}}], "notes_on_the_results": {"notes": ["the search could add or remove atoms at the chemical potentials given, as if from a reservoir, and the interface energy includes what that gained; had the two crystals been their only source, with pure elements left over, the same cells would give 1.84 J/m², or less if those elements reacted in turn"]}, "run_times": ["structure search with the learned potential PET-MAD (200 atoms): 704 s on 16 vCPUs (Intel Xeon).", "r²SCAN relaxation in our DFT code (200 atoms): 387 s on 16 vCPUs (Intel Xeon).", "r²SCAN single point in our DFT code (200 atoms): 1,383 s on 16 vCPUs (Intel Xeon)."]}